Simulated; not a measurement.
{"formula": "Ti2MnIr", "space_group": "P4/mmm", "property": "relaxed structure and formation energy", "method": {"name": "r²SCAN", "program": "dft", "known_error": "On alloys and other crystals with few anions or none in our tests, it missed measured formation enthalpies by 0.05 eV per atom and volumes by 1.5% on average. Its competing phases and elements may have used any of our builds. Put on one zero, their energies agreed within 0.13 meV per atom in nine of ten, but about one magnetic run in fifty ended in another state."}, "notes": ["A learned potential took the relaxation's first steps, and DFT finished it. No distortion of lower symmetry was looked for, except any that an order of spins or orbitals brings, so the crystal may be unstable against one.", "The values with spin–orbit coupling rest on a further run, with no atom moved. All the others leave it out.", "The hull is built from a list of measured and predicted phases of these elements, in the same method. Most of those were relaxed by a learned potential and then loosely by DFT, which in a few left the potential's cell as it was.", "In our tests the cohesive energies of 22 transition metals missed by 0.4 eV per atom on average, and a compound carries its elements' errors in proportion.", "The states at the Fermi level are averaged over about 0.1 eV.", "The formation energy is relative to ω-Ti (lower in r²SCAN than its usual form), antiferromagnetic δ-Mn (lower in r²SCAN than its usual form) and fcc Ir."], "structure": {"cell": {"a": 3.015, "c": 6.091}, "sites": [["Ti", "2g", 0, 0, 0.2338], ["Mn", "1c", 0.5, 0.5, 0], ["Ir", "1d", 0.5, 0.5, 0.5]], "relaxed_in": "r²SCAN", "before_relaxation": {"source": "a calculated one from the Open Quantum Materials Database", "space_group": "P4/mmm", "cell": {"a": 3.018, "c": 6.106}, "sites": [["Ti", "2g", 0, 0, 0.2331], ["Mn", "1c", 0.5, 0.5, 0], ["Ir", "1d", 0.5, 0.5, 0.5]]}}, "values": {"formation_energy_eV_per_atom": -0.667, "energy_above_hull_meV_per_atom": 15, "cohesive_energy_eV_per_atom": 5.6, "band_gap_eV": 0.0, "states_at_fermi_level_per_eV_per_atom": 0.16, "unenhanced_sommerfeld_coefficient_mJ_per_K2_per_mol_of_atoms": 0.37, "density_g_per_cm3": 10.29, "volume_Å3_per_atom": 13.84, "magnetic_order": "none", "formation_energy_with_spin_orbit_eV_per_atom": -0.664, "band_gap_with_spin_orbit_eV": 0.0, "states_at_fermi_level_with_spin_orbit_per_eV_per_atom": 0.16, "dimensions_of_bonding": 3, "is_polar": false, "nearest_neighbours_Å": {"Ti–Mn": 2.56, "Ti–Ir": 2.68}, "neighbours": {"Ti": "4 Mn at 2.56 Å, 4 Ir at 2.68 Å and 6 Ti (1 at 2.85, 4 at 3.01 and 1 at 3.24 Å)", "Mn": "8 Ti at 2.56 Å, 4 Mn at 3.01 Å and 2 Ir at 3.05 Å", "Ir": "8 Ti at 2.68 Å, 4 Ir at 3.01 Å and 2 Mn at 3.05 Å"}, "lowest_mixture_of_other_formulas": [{"formula": "Ti2Ir", "space_group": "I4/mmm", "share_of_atoms": 0.75, "formation_energy_eV_per_atom": -0.781, "structure_is_by_analogy": true}, {"formula": "Mn", "share_of_atoms": 0.25}], "energy_above_that_mixture_meV_per_atom": -81}, "notes_on_the_results": {"notes": ["The crystal lies 15 meV per atom above another structure of this formula, one from the Materials Project in space group Fm-3m. That structure has a formation energy of −0.682 eV per atom and 13.9 Å³ per atom, and is listed with 4 atoms in its primitive cell. On its own mesh of k-points, that structure's gap is zero in r²SCAN.", "No lower state came from starting with parallel or opposed spins.", "Its electrons could fill whole bands, but these overlap the next by at least 0.93 eV."]}, "run_times": {"relaxation_and_ground_state": ["The learned potential PET-OMat, first guess at the structure, which DFT may not use (4 atoms): 14 s on 4 vCPUs (AMD EPYC).", "r²SCAN single point, 13 runs: from 6 s (4 atoms, 512 k-points, light settings) to 40 s (16 atoms, 128 k-points, spin-polarised, light settings) on 4 vCPUs (AMD EPYC), summing to 3.4 min.", "r²SCAN relaxation, 3 runs (4 atoms): from 12 s (648 k-points, 5 steps) to 31 s (576 k-points, spin-polarised, 12 steps) on 4 vCPUs (AMD EPYC), summing to 67 s.", "r²SCAN relaxation (4 atoms, 3,872 k-points, 5 steps): 12 s on 16 vCPUs (AMD EPYC).", "r²SCAN single point, 2 runs (4 atoms, spin-polarised, light settings): 13 s (512 k-points) and 14 s (486 k-points) on 4 vCPUs (AMD EPYC).", "r²SCAN single point with band energies (4 atoms, 810 k-points, bands at 337 k-points): 12 s on 4 vCPUs (AMD EPYC).", "r²SCAN single point with density of states (4 atoms, 2,744 k-points): 15 s on 4 vCPUs (AMD EPYC).", "r²SCAN+SOC single point with density of states (4 atoms, 2,744 k-points): 18 s on 16 vCPUs (AMD EPYC).", "Together these used 31 vCPU-minutes."]}}